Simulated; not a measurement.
{"formula": "BaMg2Ge2", "space_group": "I4/mmm", "property": "dilute substitutional solute", "of": {"solute": "As"}, "method": {"name": "r²SCAN supercell, relaxed in a fixed cell and corrected for its strain", "program": "dft", "known_error": "In pure non-magnetic metals, plain r²SCAN missed 22 measured heats of solution by 0.13 eV on average and up to 0.5, 32 changes of volume by 0.6 Å³ and up to 3.8, with transition metals' the worst, and 18 bindings with a vacancy by 0.07 eV and up to 0.2, and all three heats at saturation were 0.3 to 0.7 eV too high; no compound was checked."}, "notes": ["One atom of As took the place of one of Ge or Mg or Ba in a supercell of 50 atoms that repeats every 10.4 Å, and the atoms were relaxed in the fixed cell. Each of three unlike sites was calculated."], "caution": "Some of these results are doubtful; see the notes after them.", "values": {"replaces": "Ge", "heat_of_solution_from_its_element_eV": -1.46, "chemical_potential_of_the_replaced_atom_for_that_heat_from_its_element_eV": -0.59, "heat_of_solution_at_saturation_eV": 0.62, "change_of_volume_Å3_per_solute_atom": 4.6}, "structure": {"cell": {"a": 4.666, "c": 11.353}, "sites": [["Ba", "2a", 0, 0, 0], ["Mg", "4d", 0, 0.5, 0.25], ["Ge", "4e", 0, 0, 0.3839]], "relaxed_in": "r²SCAN", "starting_structure": "a measured one from the Crystallography Open Database"}, "ground_state": {"method": "r²SCAN", "program": "dft", "energy_above_hull_meV_per_atom": 0, "magnetic_order": "none"}, "notes_on_the_results": {"notes": ["Its heat of solution on Ge is −1.46 eV, counted from black As (space group Cmce, not its usual form), so dissolving it gives off heat. That is for the growth of the host that favours the solute most, with a chemical potential, counted from the element at 0 K, of −0.59 eV for Ge, in equilibrium with solid BaMgGe from the Materials Project and solid Ba₅Mg₁₉Ge₁₂ (structure by analogy). The heat would be 0.54 eV on Mg and 1.84 eV on Ba, in the growth that favours each. So those differences needn't be site preferences. The As prefers the site of Ge to that of Mg by 2.18 eV where the host is grown poorest in Ge, the site of Ge to that of Mg by 1.82 eV where it is poorest in Mg, and the site of Ge to that of Mg by 1.63 eV where it is poorest in Ba. At saturation the heat on Ge is 0.62 eV, with chemical potentials, counted from the elements at 0 K, of −1.71 eV for As and −0.22 eV for Ge, in equilibrium with solid BaMg₂As₂ from the Materials Project. The higher the heat at saturation, the less dissolves.", "With the As on Ge, relaxing moves the nearest atoms: 1 Ge by 0.27 Å outwards; 4 Mg by 0.09 Å outwards on average. The As ends 0.40 Å off the site, and as nearest neighbours has 4 Mg at 2.66 Å and 1 Ge at 3.31 Å. By the cell's stress and the host's bulk modulus, each atom of As would swell the crystal by 4.6 Å³, or 18% of a mean atom's volume. This state has no moments, and no run started with one on the solute.", "On Mg the As would change the volume by +5.8 Å³, ends 0.69 Å off the site, and has 3 Ge at 2.52 to 2.99 Å and 2 Mg at 2.84 Å. On Ba it would change the volume by −3.8 Å³, ends 1.29 Å off the site, and has 3 Mg at 2.63 to 3.05 Å and 2 Ge at 2.64 Å.", "No site between the atoms was calculated. Each cell was relaxed again after the As had been pushed 0.3 Å off its place, so that no symmetry could hold it. That lowered the cell's energy by 1.42 eV for the lone As on Ba, and the results above are for that form. A lower form may still have been missed. Zero-point motion and the entropy of vibrations are left out."]}, "run_times": {"this_property": ["Choice of a supercell: 3 s on 16 vCPUs (AMD EPYC).", "r²SCAN single point, 7 runs: from 25 s (5 atoms, 1,500 k-points) to 4.4 min (50 atoms, 150 k-points) on 16 vCPUs (AMD EPYC), summing to 15 min.", "r²SCAN relaxation in a fixed cell, 10 runs (50 atoms, 18 k-points): from 33 s (4 steps) to 2.1 min (9 steps) on 16 vCPUs (AMD EPYC), summing to 11 min.", "Together these used 7.1 vCPU-hours.", "Its runs, timed or not, include those on the perfect crystal, but not any shared ones behind its elements' energies and its competing phases."]}}